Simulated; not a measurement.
{"formula": "Sc5Te3", "space_group": "P6_3/mcm", "property": "surface energy and work function", "of": {"face": "(1 0 -1 1)", "terminations": ["Te, with Sc at 0.16 Å beneath it as cut", "2 Sc, with Te at 0.59 Å beneath it as cut"]}, "method": {"name": "r²SCAN on a slab", "program": "dft"}, "notes": ["The cut breaks 21.3 Sc–Te (2.87 to 3.08 Å) and 20.0 Sc–Sc (2.88 to 3.63 Å) bonds per nm², for the two new faces together.", "The slab's two sides differ, so its energy and stress are their means, and any pair of numbers is in the order of the terminations.", "The slab is bare and stoichiometric. A learned potential (PET-OMat) chose its cut and starting positions, from which r²SCAN relaxed it, with its middle held.", "The values leave out spin–orbit coupling."], "caution": "Some of these results are doubtful; see the notes after them.", "values": {"mean_surface_energy_J_per_m2": null, "work_function_eV": null}, "structure": {"cell": {"a": 8.519, "c": 5.79}, "sites": [["Sc", "4d", "1/3", "2/3", 0], ["Sc", "6g", 0.2578, 0, 0.25], ["Te", "6g", 0.6191, 0, 0.25]], "relaxed_in": "r²SCAN", "starting_structure": "a calculated one from the Alexandria database", "slab": {"atoms": 96, "thickness_A": 13.7, "surface_cell": {"a": 8.52, "b": 18.76, "gamma": 90.0}}}, "ground_state": {"method": "r²SCAN", "program": "dft", "energy_above_hull_meV_per_atom": 110, "magnetic_order": "antiferromagnetic"}, "notes_on_the_results": {"notes": ["The slab, or the cell that it's set against, may not have kept the crystal's state of spins and orbitals. So its figures are unreliable, and none is given as a value.", "The remaining notes are on the crystal's structure and ground state.", "Only some starts reach its moments, and DFT often gives such a metal moments that the real one lacks, so this one's may not be real."], "on_the_method": {"known_error": "None applies, since it gives no value."}}, "run_times": {"this_property": ["The learned potential PET-OMat, first guess at the structure, which DFT may not use (32 atoms): 16 s on 4 vCPUs (Intel Xeon).", "The learned potential PET-OMat, screening and relaxations of candidate slabs, 3 runs (at most 96 atoms): from 54 s (1 face) to 98 s (6 faces) on 16 vCPUs, summing to 3.8 min.", "r²SCAN relaxation in a fixed cell, 3 runs (spin-polarised, cell with vacuum): from 71 s (32 atoms, 25 k-points, 5 steps) to 11 min (64 atoms, 20 k-points, 6 steps) on 16 vCPUs, summing to 14 min.", "r²SCAN relaxation in a fixed cell, 2 runs (96 atoms, 10 k-points, spin-polarised, cell with vacuum, 5 steps): 11 to 51 min each on 32 vCPUs.", "r²SCAN single point, 5 runs (spin-polarised, cell with vacuum): from 70 s (32 atoms, 49 k-points) to 29 min (96 atoms, 21 k-points) on 16 vCPUs, summing to 59 min.", "r²SCAN single point, 2 runs (32 atoms, 315 k-points, spin-polarised): 13 to 19 s each on one H100 GPU.", "r²SCAN single point (32 atoms, 294 k-points, spin-polarised): 8.2 min on 4 vCPUs (Intel Xeon 6975P-C).", "Together these used 54 vCPU-hours and 32 s of an H100.", "These runs were for 5 cuts of its faces together."]}}